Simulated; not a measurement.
{"series": "Cu(hfac)2* + H* → Cu(hfac)* + Hhfac* (Hhfac is hexafluoroacetylacetone (enol), C5H2O2F6) (hfac is hexafluoroacetylacetonate, C5HO2F6), on the clean faces of conductors", "what_changes": "the face", "about": "These values are gathered from the members' own records, and the series may have further members that aren't given here. A pair of members is compared in the methods that have both. The methods disagree on it if two put it in opposite orders, each by more than any stated margin, and it's otherwise too close to tell if one is within that margin. Signs are counted likewise. A percentage is null where the mean size is within the margin. Agreement between methods doesn't show that they're right.", "quantities": [{"quantity": "the reaction's energy, in eV", "methods_and_checks": ["Plane-wave PAW DFT. rev-vdW-DF2 made the structures and vibrations, from starts that learned potentials proposed, and r²SCAN+rVV10, optB88-vdW and RPBE are single points on those structures. optB88-vdW is close kin to rev-vdW-DF2, so their agreement shows little, and RPBE has no dispersion, so it binds large fragments too weakly. A star marks what is adsorbed. Each fragment is alone in its cell on a clean face, where a film that grows is crowded and rough. Energies are electronic, with no zero-point energy unless they say so. Against 9 binding energies of H, O and small molecules on Ru, Rh and Ir, derived from measurements, the mean absolute error was 0.33 eV (29% of the mean size) in rev-vdW-DF2, 0.49 (43%) in r²SCAN+rVV10, 0.33 (29%) in optB88-vdW and 0.29 (25%) in RPBE. In rev-vdW-DF2, all of them were too strong. RPBE's error is mostly that of NH₃ and two alkanes, which it binds too weakly or not at all. In rev-vdW-DF2, 7 differences between them of over 0.2 eV (0.61 on average) were 25% off, and 100% had the right sign. So rev-vdW-DF2 missed our pass mark (0.2 eV and 25%, with differences under 50% off and 85% right in sign). Trends between faces are barely tested. No measured case had a halogen, a precursor or a large ligand, or was on Mo or a compound. In all 26 whole reactions that were checked against tabulated enthalpies (of metal halides, carbonyls and RuO₄), all four methods put the way from the gaseous precursor to the film too far uphill, by a mean 1.6 to 1.9 eV a molecule (47% to 57% of the mean size). Their spread doesn't show this error, and how it's shared among the steps is unknown."], "members": [{"member": "Cu(111)", "rev-vdW-DF2": 0.15, "r²SCAN+rVV10": 0.53, "optB88-vdW": 0.25, "RPBE": -0.54}, {"member": "η₂-CuAl(001)", "rev-vdW-DF2": -1.18, "r²SCAN+rVV10": -1.18, "optB88-vdW": -1.06, "RPBE": -0.93}, {"member": "θ-CuAl₂(001)", "rev-vdW-DF2": -0.64, "r²SCAN+rVV10": -0.55, "optB88-vdW": -0.54, "RPBE": -0.51}, {"member": "θ-CuAl₂(101)", "rev-vdW-DF2": -0.94, "r²SCAN+rVV10": -1.08, "optB88-vdW": -0.8, "RPBE": -0.37}]}, {"quantity": "the barrier, as the rise from the reactants to the highest of them, the top and the products, in eV"}]}